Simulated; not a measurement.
{"formula": "Fr2KI3", "space_group": "P-3m1", "property": "barrier to an ion's migration", "of": {"ion": "K", "charge": 1, "mechanism": "interstitial", "path": "the easiest that leads in all three directions"}, "method": {"name": "r²SCAN+rVV10 in a supercell, on paths from nudged elastic bands in the learned potential PET-MAD", "program": "The DFT code, with UPET 0.3.1 and ASE 3.30 for the paths", "known_error": "For insulators' own interstitials we have compared only four barriers with measurements, and plain r²SCAN was 0.2 to 0.4 eV too low for F in three fluorites, and 0.06 for Ag in AgBr."}, "notes": ["The barrier is the least energy, above the lowest form of one isolated interstitial, at which the hops that were found join into one network in three directions. The energy to make the interstitial, its binding to other defects, and zero-point motion are left out.", "The supercell has 54 atoms and repeats every 15.8 Å, with the crystal's lattice held. The interstitial is made by adding K⁺, against a uniform background charge, so no polaron goes with it.", "The potential's own figures and the hops' lengths come from structures that the learned potential PET-MAD relaxed and DFT didn't. The potential was trained on r²SCAN, and has no notion of charge.", "The limiting hop is that of DFT's path, and needn't be the one that sets the potential's own barrier.", "The search follows a limited number of forms and hops, and can miss a lower path.", "Fixed settings of the search for hops, unless a run says otherwise: BFGS relaxes the defect's forms to 0.015 eV/Å or for 150 steps, whichever comes first. Each hop is first relaxed halfway along, in up to 5 of the roomiest ways past the atoms in between. Only hops that may bear on a barrier, and a few more, get a band, by one of those ways. Another way gets one only if its middle lies below that band's top, so a lower way can be missed. A band starts with 5 to 9 images between its ends, and has springs of 1 eV/Å² and the improved tangent. FIRE moves it to 0.3 eV/Å or for 25 steps, and then, with its top image climbing and looser limits for the others, to 0.04 eV/Å or for 80 steps. A band that passes a resting place is split there. A top image that hasn't settled is then moved on its own, by BFGS. A hop is given up if its ends relax to other places, if over 0.12 eV/Å is left on its top image, or if an atom jumps over 2.2 Å between images. In a larger cell BFGS relaxes each form and saddle to 0.01 eV/Å or for 110 steps, with a saddle kept from moving along its unstable mode, or along its band if none is found. It counts as lost there if its fastest atom's distance to one of its 4 nearest neighbours changes by over 0.3 Å. Any band still running 120 minutes into the search is stopped, and so is any relaxation at 180 minutes.", "Fixed settings of the denser bands in PET-MAD: up to 12 hops that still have no saddle, and may decide the easiest path or the barrier that was asked for, get such bands from two starts, and keep the lower. Those have 7 to 35 images between their ends, whatever number the run has set, and springs of 5 eV/Å². FIRE moves them whole for up to 250 steps, and only then do their top images climb, by BFGS. They are given up 220 minutes into the search, and in this potential the search's other two limits on time are 180 minutes longer than usual.", "Fixed settings of DFT's correction of a hop: it takes up to 10 quasi-Newton steps, which start from the potential's force constants and move no atom over 0.2 Å. They end once the next is predicted to change the energy by under 0.02 eV, or 0.06 after the last that is allowed, and that change is added. A saddle whose first forces reach 0.15 eV/Å (rms) is also tested by a step off it, if any step is left.", "The values leave out spin–orbit coupling.", "The remaining notes are on the crystal's structure and ground state.", "Nearly all the compounds of Fr from which the hull is built are copies of like elements' compounds, so a missing competing phase is likelier than usual.", "The gap of a halide in r²SCAN+rVV10 is typically 25 to 35% too narrow, by our tests.", "With spin–orbit coupling a gap in r²SCAN+rVV10 is usually too narrow, so it needn't be nearer the real one than the gap without."], "caution": "Some of these results are doubtful; see the notes after them.", "values": {"barrier_in_all_three_directions_eV": 0.7, "hops_calculated_in_DFT": [{"between": "form C and form C", "atoms_move_by_Å": [3.44, 3.44], "saddle_above_the_lowest_form_eV": 0.23}, {"between": "form B and form C", "atoms_move_by_Å": [3.47, 3.34], "saddle_above_the_lowest_form_eV": 0.59}, {"between": "form A and form B", "length_Å": 3.62, "direction": "along ⟨−2 2 1⟩", "saddle_above_the_lowest_form_eV": 0.64}, {"between": "form A and form A", "length_Å": 3.88, "direction": "along ⟨−2 2 1⟩", "saddle_above_the_lowest_form_eV": 0.7}], "energy_above_the_lowest_form_eV": {"form A": 0.0, "form B": 0.1}, "neighbours_of_the_moving_ion": {"at_the_limiting_saddle": "3 I at 3.17 to 3.42 Å and 2 Fr at 3.39 to 3.77 Å", "nearest_other_atom_there": "I at 4.28 Å", "nearest_I_there_had_they_not_moved": "2.77 to 4.06 Å"}, "by_the_learned_potential_alone": {"barrier_in_all_three_directions_without_size_correction_eV": 0.54, "energies_along_the_limiting_hop_without_size_correction_eV": [0.0, 0.1, 0.27, 0.41, 0.49, 0.52, 0.38, 0.17, 0.05], "limiting_hop_bows_by_Å": 0.8}}, "structure": {"cell": {"a": 5.276, "c": 13.342}, "sites": [["Fr", "2d", "1/3", "2/3", 0.3196], ["K", "1a", 0, 0, 0], ["I", "1b", 0, 0, 0.5], ["I", "2d", "1/3", "2/3", 0.8612]], "relaxed_in": "r²SCAN+rVV10", "starting_structure": "a guess, made by putting other elements into another crystal's structure, with its cell estimated from like compounds, by learned potentials and a fit to DFT's volumes"}, "ground_state": {"method": "r²SCAN+rVV10", "program": "dft", "energy_above_hull_meV_per_atom": 47, "magnetic_order": "none"}, "notes_on_the_results": {"notes": ["In PET-MAD the perfect supercell is slightly unstable: relaxed from small random shifts, its atoms end up to 0.32 Å from their sites, and its energy falls by 0.9 meV per atom, or 0.05 eV in all. The hops are those of the distorted supercell, with one of each kind standing for the rest, though sites that should be alike differ by 0.05 eV.", "As the potential relaxes it in this supercell, without DFT, the interstitial can rest in several forms. Form A is at (0.67, 0.33, 0.41), with 4 I at 3.28 to 3.31 Å and 4 Fr at 3.79 Å. Form B, which is 0.20 eV higher, is at (0.00, 0.00, 0.25), with 4 I at 3.27 to 3.31 Å, 3 Fr at 3.71 to 3.77 Å and 1 K at 3.68 Å. Form C, which is 0.29 eV higher, is at (0.33, 0.67, 0.13), with 4 I at 3.21 to 3.31 Å, 1 Fr at 3.63 Å and 3 K at 3.70 to 3.73 Å (1 atom of Fr has moved 1.1 Å).", "The barrier isn't corrected for the strain between the defect and its periodic copies, which is often worth 0.1 eV. The potential's correction, from a cell of 324 atoms (27.6 Å), wasn't applied, since its energies shift there against each other by up to 0.20 eV, which is more than strain would explain, so the cell's size may matter more than usual. The potential's own barrier is about the same in both cells, at 0.54 and 0.49 eV.", "On the potential's interstitial and saddle, r²SCAN+rVV10 found forces of 0.08 eV/Å (rms). Relaxing them in r²SCAN+rVV10 moved atoms by up to 0.25 Å. That took 2 steps for the interstitial and 2 steps for the saddle.", "Of 17 candidate hops, the potential has a finished band for 9. The search dropped 7 of the 17 beforehand, for lying over about 5 eV halfway or for sliding to another resting place. With no correction for the cell's size, it has the limiting hop's top at 0.52 eV. The lowest hops that this calculation left to the potential are one from form B to form C, of 3.36 Å, with its top at 0.48 eV; one from form B to form B, in which 2 atoms move together, by 3.34 and 3.34 Å, at 0.53 eV; one from form C to form C, in which 2 atoms move together, by 3.65 and 3.44 Å, at 0.55 eV. Those with no finished band include one from form C to form C, in which 2 atoms move, by 3.47 and 3.44 Å, whose roughly relaxed middle lies at 0.78 eV.", "The easiest path, which crosses the crystal in the ab plane, takes 0.23 eV, by a calculation that rests partly on structures which only the potential relaxed.", "To the potential this lattice is squeezed, with a mean pressure of 0.5 GPa, which can shift its own values.", "No second potential knows these elements, so none checks it."]}, "run_times": {"this_property": ["The learned potential PET-MAD, relaxations and nudged elastic bands for an interstitial's hops (55 atoms, at least 9 paths, minima and saddles relaxed again with 325 atoms): 10 min on 16 vCPUs (Intel Xeon).", "The learned potential PET-MAD, finite-difference Hessian to precondition DFT's steps, 6 runs (55 atoms): 27 to 41 s each on 4 vCPUs, summing to 3.5 min.", "r²SCAN+rVV10 single point, 29 runs (55 atoms, 1 k-point, charged cell): 76 s to 5.2 min each on 16 vCPUs, summing to 74 min.", "Together these used 23 vCPU-hours."]}}